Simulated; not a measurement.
{"formula": "Sr2PbI6", "space_group": "C2/m", "property": "refractive index and optical absorption", "method": {"name": "r²SCAN with spin–orbit coupling, by independent particles, with the shift that would give HSE06's gap without the coupling, and without excitons, local fields or phonons", "program": "dft", "known_error": "In our tests it missed 15 measured gaps of compounds of Tl, Pb or Bi by 0.4 eV on average, mostly too low, and eight refractive indices were 4% too high."}, "notes": ["Each transition is smeared by 0.1 eV, which limits how well an onset is placed.", "Local fields would lower the index and the absorption most for light polarised perpendicular to its layers. In our tests on four layered semiconductors, that index less the one within the layers was 0.2 to 0.6 too high, so a large birefringence may be half the real one, and a small one many times too small or of the wrong sign.", "In our tests on five halides of Tl or Pb, HSE06's gap with the coupling was 0.4 to 1.0 eV narrower than the measured one.", "The remaining notes are on the crystal's structure and ground state.", "Without spin–orbit coupling, the gap in r²SCAN+rVV10 of a halide of Tl or Pb is typically about 10% too narrow.", "With spin–orbit coupling a gap in r²SCAN+rVV10 is usually too narrow, so it needn't be nearer the real one than the gap without."], "values": {"refractive_index_at_long_wavelengths": 2.09, "electronic_permittivity": 4.39, "refractive_index_at_589_nm": 2.23, "refractive_index_at_589_nm_by_polarisation": {"at 35° from c": 2.19, "at 43° from a": 2.22, "along b": 2.27}, "birefringence_at_long_wavelengths": 0.052, "birefringence_at_589_nm": 0.078, "abbe_number": 9.5, "onset_of_direct_absorption_at_1_per_μm_eV": 3.03, "onset_above_band_gap_eV": 0.08, "onset_of_direct_absorption_at_10_per_μm_eV": 3.28, "direct_absorption_at_589_nm_per_μm": 0, "efficiency_of_an_ideal_solar_cell_0.5_μm_thick_by_direct_absorption_percent": 4.1}, "structure": {"cell": {"a": 19.457, "b": 4.696, "c": 8.848, "beta": 97.9}, "sites": [["Sr", "4i", 0.3339, 0, 0.6708], ["Pb", "2a", 0, 0, 0], ["I", "4i", 0.1676, 0, 0.0717], ["I", "4i", 0.1642, 0, 0.5865], ["I", "4i", 0.5036, 0, 0.7472]], "relaxed_in": "r²SCAN+rVV10", "starting_structure": "a calculated one from the Alexandria database"}, "ground_state": {"method": "r²SCAN+rVV10", "program": "dft", "energy_above_hull_meV_per_atom": 10, "magnetic_order": "none"}, "notes_on_the_results": {"notes": ["Every transition is moved up by 0.36 eV, which without the coupling would make the least direct gap 3.74 eV, as in HSE06. The coupling narrows r²SCAN's least direct gap by 0.71 eV, to 2.67 eV, which the shift makes 3.03 eV. It narrows r²SCAN's band gap by 0.67 eV, and the same change turns the 3.62 eV in HSE06 into 2.95 eV.", "All polarisations reach 1 per μm together, at 3.03 eV.", "Up to 10 eV, the mean ε₂, smoothed by 0.1 eV, has peaks of 3.4 at 3.8 eV, 5.4 at 5.7 eV and 5.0 at 7.9 eV.", "Sunlight (AM1.5G) offers 2.1 mA/cm² above the band gap of 2.95 eV, of which a film 500 nm thick on a mirror, with no reflection at its front, absorbs 1.7 by direct transitions. With only the radiative loss of a perfect absorber with that gap, a film's efficiency would be 4.1%.", "Without the coupling, by the same functional and shift, absorption would reach 1 per μm at 3.76 eV, which is 0.14 eV above its band gap of 3.62 eV; the spread between polarisations would be 0.52 eV; the index at 589 nm would be 2.15; the Abbe number would be 15.1; a film's efficiency would be 0.3%."]}, "run_times": {"this_property": ["r²SCAN single point, 2 runs (9 atoms): 17 s (25 k-points) and 31 s (135 k-points) on 4 vCPUs (Intel Xeon).", "r²SCAN single point with band energies (9 atoms, 25 k-points, bands at 80 k-points): 22 s on 16 vCPUs (Intel Xeon).", "r²SCAN single point with band energies, 2 runs (9 atoms, 25 k-points): 16 s (bands at 17 k-points) and 48 s (bands at 47 k-points) on 4 vCPUs (Intel Xeon).", "HSE06 single point with band energies (9 atoms, 15 k-points, bands at 6 k-points): 15 s on 16 vCPUs (Intel Xeon).", "r²SCAN+SOC single point with band energies (9 atoms, 25 k-points, with a search for the band edges over many further k-points): 17 s on 16 vCPUs (Intel Xeon).", "r²SCAN+SOC single point with independent-particle optics (9 atoms, 80 k-points, 640-point k-mesh for the optics, 288 bands): 8.4 min on 16 vCPUs (Intel Xeon).", "r²SCAN single point with independent-particle optics (9 atoms, 80 k-points, 640-point k-mesh for the optics, 144 bands): 83 s on 16 vCPUs (Intel Xeon).", "r²SCAN single point with independent-particle optics (9 atoms, 48 k-points, 144 bands, k·p interpolation between the k-points): 2.1 min on 4 vCPUs (Intel Xeon).", "Together these used 3.1 vCPU-hours."]}}